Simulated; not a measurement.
{"formula": "PdAuSn2", "space_group": "P-3m1", "property": "Mössbauer parameters", "of": {"nucleus": "197Au"}, "method": {"name": "r²SCAN", "program": "dft", "known_error": "Those of linear gold(I) were 11 to 38% too small, and those of square-planar gold(III) up to 1.9 mm/s off, most of all where the measured one is near zero."}, "notes": ["Spin–orbit coupling is left out, which can move the gradients at and beside Au and Sn. In our tests it moved some heavy elements' by next to nothing, and Bi's in Bi₂Se₃ by over half.", "The line was fitted to shifts from −1.47 to +2.45 mm/s, so one outside that range may be further off."], "values": {"sites": {"Au": {"isomer_shift_mm_per_s": null, "quadrupole_splitting_mm_per_s": -1.91, "Vzz_1e21_V_per_m2": -18.0, "asymmetry": 0, "Vzz_axis": "along c (towards a neighbouring Pd)"}}}, "structure": {"cell": {"a": 4.179, "c": 5.637}, "sites": [["Pd", "1a", 0, 0, 0], ["Au", "1b", 0, 0, 0.5], ["Sn", "2d", "1/3", "2/3", 0.2349]], "relaxed_in": "r²SCAN", "starting_structure": "a calculated one from the Materials Project"}, "ground_state": {"method": "r²SCAN", "program": "dft", "energy_above_hull_meV_per_atom": 0, "magnetic_order": "none"}, "notes_on_the_results": {"notes": ["The parameters are for atoms at rest. Velocities are for the γ ray of 77.3 keV. The splitting has the sign of eQVzz, for the ground level's tabulated quadrupole moment Q of +547 mb (Stone, IAEA, INDC(NDS)-0833, 2021).", "At Au the isomer shift comes out as +2.73 mm/s.", "By Löwdin's projections in the DFT code, Au's d orbitals hold 9.60 electrons, and dxy + dx²−y² − (dxz + dyz)/2 − dz² is 0.00, with z along the axis of Vzz. These counts move charge from anions to cations, so they compare only between sites with like neighbours, and to about 0.03 electron. A positive imbalance makes Vzz more positive, but uneven p orbitals, which aren't counted, often outweigh it.", "The isomer shift is against a source in Pt, from the density at the nucleus by a straight line that is fitted to the measured shifts of 12 sites. It misses those by nearly a fifth of their range, so the shift isn't given as a value."]}, "run_times": {"this_property": ["r²SCAN single point with electric field gradients (4 atoms, 13,122 k-points): 86 s on 4 vCPUs (Intel Xeon).", "r²SCAN single point with electric field gradients on a coarser k-mesh as a check (4 atoms, 6,000 k-points): 62 s on 4 vCPUs (Intel Xeon).", "r²SCAN single point (4 atoms, 2,916 k-points): 26 s on 4 vCPUs (AMD EPYC).", "Together these used 12 vCPU-minutes."]}}